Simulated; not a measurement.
{"formula": "TiTa5Ru6", "space_group": "Immm", "property": "electric field gradients and quadrupole couplings", "method": {"name": "r²SCAN", "program": "dft", "known_error": "In our tests on 74 crystals, 83 quadrupole couplings of various elements lay typically 10% from the measured ones, and within 25% four times in five, though small ones can be far off."}, "notes": ["The gradients are for atoms at rest. Vzz is the tensor's principal value of largest size. A coupling is the size of eQVzz/h, for the isotope's tabulated quadrupole moment Q (Stone, IAEA, INDC(NDS)-0833, 2021). A site's number counts its element's sites in the structure's order.", "Spin–orbit coupling is left out, which can move the gradients at and beside Ta. In our tests it moved some heavy elements' by next to nothing, and Bi's in Bi₂Se₃ by over half."], "caution": "Some of these results are doubtful; see the notes after them.", "values": {"sites": {"Ti": {"Vzz_1e21_V_per_m2": 1.48, "asymmetry": 0.61, "Vzz_axis": "along c", "isotope": "49Ti", "quadrupole_coupling_size_MHz": 8.85, "highest_NQR_line_MHz": 1.82}, "Ta1": {"Vzz_1e21_V_per_m2": 4.4, "asymmetry": 0.25, "isotope": "181Ta", "quadrupole_coupling_size_MHz": 337, "highest_NQR_line_MHz": 71.7}, "Ta2": {"Vzz_1e21_V_per_m2": 3.87, "asymmetry": 0.38, "isotope": "181Ta", "quadrupole_coupling_size_MHz": 297, "highest_NQR_line_MHz": 62.7}, "Ta3": {"Vzz_1e21_V_per_m2": 2.0, "asymmetry": 0.36, "isotope": "181Ta", "quadrupole_coupling_size_MHz": 154, "highest_NQR_line_MHz": 32.5}, "Ru1": {"Vzz_1e21_V_per_m2": -4.96, "asymmetry": 0.2, "isotope": "101Ru", "quadrupole_coupling_size_MHz": 55.1, "highest_NQR_line_MHz": 16.4}, "Ru2": {"Vzz_1e21_V_per_m2": 5.21, "asymmetry": 0.16, "isotope": "101Ru", "quadrupole_coupling_size_MHz": 58.0, "highest_NQR_line_MHz": 17.3}}}, "structure": {"cell": {"a": 4.322, "b": 6.719, "c": 12.794}, "sites": [["Ti", "2a", 0, 0, 0], ["Ta", "2d", 0.5, 0, 0.5], ["Ta", "4i", 0, 0, 0.3514], ["Ta", "4j", 0.5, 0, 0.1764], ["Ru", "4h", 0, 0.28, 0.5], ["Ru", "8l", 0, 0.232, 0.1671]], "relaxed_in": "r²SCAN", "starting_structure": "a calculated one from the Alexandria database"}, "ground_state": {"method": "r²SCAN", "program": "dft", "energy_above_hull_meV_per_atom": 34, "magnetic_order": "none"}, "notes_on_the_results": {"notes": ["At Ta1, Ta2, Ta3, Ru1 and Ru2, a coarser mesh of k-points may change the gradient by up to a quarter, or by 0.04 × 10²¹ V/m² where it is small."]}, "run_times": {"this_property": ["r²SCAN single point with electric field gradients (12 atoms, 1,080 k-points): 14 s on 16 vCPUs (AMD EPYC).", "r²SCAN single point with electric field gradients (12 atoms, 480 k-points): 44 s on 4 vCPUs (Intel Xeon).", "Together these used 6.7 vCPU-minutes."]}}